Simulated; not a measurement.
{"property": "how strain changes a hop's barrier", "host": "silicon", "formula": "Si", "defect": "an interstitial Ge", "symbol": "Ge_i", "method": "Plane-wave PAW DFT, in a supercell of 256 sites with one k-point away from Γ, Gaussian smearing of 0.01 eV and no symmetry, at 0 K and without vibrations, dispersion or spin–orbit coupling. The starts are the lowest form and the highest saddle of the lowest path for long-range travel that a search with elastic bands had found in r²SCAN, without strain and with an older build. r²SCAN relaxed the atoms to 0.005 eV/Å without strain, and to 0.01 at each strain of the series. The saddle, to twice those forces, came from a minimum-mode search that tested its curvature and order once but not its ends, and was mostly followed by relaxations across that mode and our own Newton steps along it. HSE06 and PBEsol each moved the atoms again, without strain. Each method has its own lattice and elastic constants, and its cutoff's middle is 450 eV in r²SCAN, 390 eV in HSE06 and 390 eV in PBEsol. Each relaxed cell was searched for lower electronic states. A strained one starts from the unstrained structure and magnetic order, so another form may come lower under strain. Dipoles come from the stress less the perfect supercell's, averaged over the defect's own symmetry.", "known_error": "This kind missed its check against measurements. The main methods missed five measured migration volumes, all small, by 93% of their mean size on average. Only one was in a host with a gap, germanium, where r²SCAN has the right sign but over twice the size. No saddle's anisotropy was checked. A migration volume can depend on the supercell's size, mostly in oxides and Ge. In r²SCAN a larger supercell changed 13 of 77 migration volumes by over 10% and 0.5 Å³, with a median of 19% among those. Ten of them were among the 32 in oxides, and two among the five in Ge.", "definitions": "Strain and stress are positive in tension. The conventional cell's a lies along x and its b in the plane of x and y, and tensors are listed as xx, yy, zz, yz, xz and xy. The elastic dipole is minus the formation energy's slope in the strain, with the atoms' chemical potentials fixed. The relaxation volume is that energy's slope in the pressure, where 1 Å³ is 6.24 meV/GPa. It's the crystal's change of volume at a fixed number of sites. An atom's listed neighbours are only its nearest, and may leave out bonds that are over about a tenth longer. The barrier is the saddle's energy over the lowest form's, which needn't lie beside it, and leaves out the defect's formation. The migration dipole is the saddle's less the mean over the lowest form's orientations, and a positive migration volume means that pressure raises the barrier. Under biaxial strain the crystal is a film on the named plane with a free face, and under uniaxial stress a bar along the named direction with free sides, both by linear elasticity. Slopes are for the printed orientation under each equivalent plane or direction. The series takes at each sign the one that lowers the energy most, as if the defect could turn, and does so for the form and the saddle separately, so it gives the easiest copy of this hop, which needn't be enough for long-range travel. The barrier's slopes hold only while a strain splits the lowest form's orientations by less than kT.", "notes": ["Another saddle on the path lay within 0.15 eV of this one, and could become the highest under strain.", "Another form lay within 0.15 eV of the lowest, and could fall below it under strain.", "This charge needn't be the stable one at a given Fermi level."], "host_crystal": {"space_group": "Fd-3m", "a_b_c_Å": {"r²SCAN": [5.444, 5.444, 5.444], "HSE06": [5.439, 5.439, 5.439], "PBEsol": [5.432, 5.432, 5.432]}, "volume_per_atom_Å3": {"r²SCAN": 20.17, "HSE06": 20.11, "PBEsol": 20.04}, "bulk_modulus_GPa": {"r²SCAN": 97, "HSE06": 98, "PBEsol": 94}, "elastic_constants_in_r²SCAN_GPa": {"C11": 168, "C12": 61, "C44": 81}, "band_gap_eV": {"r²SCAN": 0.77, "HSE06": 1.14, "PBEsol": 0.47}, "gap_under_pressure_meV_per_GPa": {"r²SCAN": -17.7, "HSE06": -17.8, "PBEsol": -18.8}}, "lowest_form": {"charge": 0, "net_spin_μB": 0, "structure_in_r²SCAN": {"point_group_within_0.04_Å": "m", "in_words": "One Ge lies between the sites, with 4 Si at 2.37 to 2.55 Å. One Si lies between the sites, with 1 Si at 2.32 Å, 1 Ge at 2.46 Å and 2 Si at 2.48 Å. A site of Si, which in the perfect crystal has 4 neighbours at a mean 2.36 Å, is empty, with 4 Si at 2.52 to 2.61 Å from its middle.", "nearest_atoms_Å": ["Si -0.86 -0.86 -0.24", "Ge 0.88 0.88 -0.23", "Si -1.48 -1.48 1.91", "Si 1.50 1.50 1.97", "Si 1.42 -1.49 -0.99", "Si -1.50 1.42 -0.99"]}, "Bader_charges_and_volumes_in_r²SCAN": "Ge -0.19 e and 19.8 Å³; Si -0.09 e and 18.7 Å³", "elastic_dipole_eV": {"r²SCAN": [10.1, 10.1, 7.2, 1.0, 1.0, 5.9], "HSE06": [10.3, 10.3, 7.5, 1.0, 1.0, 5.6], "PBEsol": [8.7, 8.7, 5.9, 0.8, 0.8, 4.5]}, "relaxation_volume_Å3": {"r²SCAN": 15.1, "HSE06": 15.3, "PBEsol": 13.3}}, "saddle": {"charge": 0, "net_spin_μB": 0, "structure_in_r²SCAN": {"point_group_within_0.04_Å": "1", "in_words": "One Ge lies between the sites, with 6 Si at 2.31 to 2.73 Å. The host's other largest moves are Si by 0.48 Å and Si by 0.31 Å.", "nearest_atoms_Å": ["Ge 0.00 0.00 0.00", "Si -0.62 1.96 1.07", "Si -2.29 -0.07 -0.55", "Si 0.66 0.13 2.38", "Si -0.81 -1.36 -1.98", "Si 2.05 -1.27 0.94", "Si 0.63 -2.61 -0.48"]}, "elastic_dipole_eV": {"r²SCAN": [9.7, 13.5, 7.7, 3.7, 0.4, 3.4], "HSE06": [9.8, 13.5, 8.1, 3.0, 0.6, 2.6], "PBEsol": [8.0, 11.2, 6.5, 4.6, -0.4, 3.8]}, "relaxation_volume_Å3": {"r²SCAN": 17.1, "HSE06": 17.1, "PBEsol": 14.7}}, "hop": {"largest_moves_between_its_ends": "Si by (-0.7, -0.7, -0.8) Å and Ge by (0.1, -1.0, 0.1) Å", "barrier_eV": {"r²SCAN": 0.43, "HSE06": 0.56, "PBEsol": 0.48}, "migration_dipole_eV": {"r²SCAN": [0.6, 4.4, -1.4, 3.7, 0.4, 3.4], "HSE06": [0.4, 4.1, -1.2, 3.0, 0.6, 2.6], "PBEsol": [0.2, 3.5, -1.3, 4.6, -0.4, 3.8]}, "migration_volume_Å3": {"r²SCAN": 2.0, "HSE06": 1.8, "PBEsol": 1.4}, "slopes_of_the_barrier": {"meV_per_%_of_biaxial_strain": {"(0 0 1)": {"r²SCAN": -60, "HSE06": -54, "PBEsol": -47}, "(0 1 0)": {"r²SCAN": 40, "HSE06": 39, "PBEsol": 38}, "(1 0 0)": {"r²SCAN": -25, "HSE06": -26, "PBEsol": -20}}, "meV_per_%_of_strain_under_uniaxial_stress": {"[1 1 0]": {"r²SCAN": -64, "HSE06": -52, "PBEsol": -62}, "[1 -1 0]": {"r²SCAN": 8, "HSE06": 2, "PBEsol": 18}, "[1 0 -1]": {"r²SCAN": 23, "HSE06": 24, "PBEsol": 14}, "[0 1 1]": {"r²SCAN": -51, "HSE06": -44, "PBEsol": -59}, "[1 0 1]": {"r²SCAN": 14, "HSE06": 12, "PBEsol": 22}, "[0 1 -1]": {"r²SCAN": 28, "HSE06": 20, "PBEsol": 40}}}, "classical_rates_with_an_assumed_prefactor_of_1e13_per_s": {"at_400_°C": {"log10_of_hops_per_s": {"r²SCAN": 9.7, "HSE06": 8.8, "PBEsol": 9.4}, "factor_at_1_GPa_of_pressure": {"r²SCAN": 0.81, "HSE06": 0.83, "PBEsol": 0.86}, "range_of_the_methods_in_decades": 1.0}, "at_1000_°C": {"log10_of_hops_per_s": {"r²SCAN": 11.3, "HSE06": 10.8, "PBEsol": 11.1}, "factor_at_1_GPa_of_pressure": {"r²SCAN": 0.89, "HSE06": 0.9, "PBEsol": 0.92}, "range_of_the_methods_in_decades": 0.5}}}, "agreement_of_the_methods": "Each of the defect's volumes and slopes has 3 methods. Of the 12 that aren't close to zero, they agree on every sign, and their range is a median 24% of the largest size.", "series_in_r²SCAN": {"hydrostatic_pressure": {"volume_change_%": [-1.5, 0.0, 1.5], "pressure_GPa": [1.5, 0.0, -1.4], "lowest_form": {"change_in_formation_energy_meV": [138, 0, -136], "mean_distance_from_Ge_to_its_4_nearest_Si_Å": [2.47, 2.48, 2.489]}, "saddle": {"change_in_formation_energy_meV": [155, 0, -154], "mean_distance_from_Ge_to_its_5_nearest_Si_Å": [2.449, 2.453, 2.458]}, "barrier_eV": [0.452, 0.434, 0.416]}, "biaxial_strain_on_(0 0 1)_unless_another_is_named": {"strain_%": [-2.0, -1.0, 0.0, 1.0, 2.0], "stress_GPa": [-3.91, -1.9, 0.0, 1.78, 3.46], "volume_change_per_unit_strain": 1.27, "lowest_form": {"plane": ["(0 1 0)", "(0 1 0)", null, "(0 0 1)", "(0 0 1)"], "change_in_formation_energy_meV": [177, 94, 0, -151, -309], "mean_distance_from_Ge_to_its_4_nearest_Si_Å": [2.463, 2.472, 2.48, 2.489, 2.498]}, "saddle": {"plane": ["(0 1 0)", "(0 1 0)", null, "(0 0 1)", "(0 0 1)"], "change_in_formation_energy_meV": [123, 68, 0, -184, -378], "mean_distance_from_Ge_to_its_5_nearest_Si_Å": [2.434, 2.441, 2.453, 2.452, 2.451]}, "barrier_eV": [0.38, 0.409, 0.434, 0.402, 0.366]}, "uniaxial_stress_along_[1 1 0]_unless_another_is_named": {"strain_%": [-1.0, 0.0, 1.0], "stress_GPa": [-1.76, 0.0, 1.69], "volume_change_per_unit_strain": 0.59, "lowest_form": {"direction": ["[1 -1 0]", null, "[1 1 0]"], "change_in_formation_energy_meV": [3, 0, -133], "mean_distance_from_Ge_to_its_4_nearest_Si_Å": [2.474, 2.48, 2.483]}, "saddle": {"direction": ["[0 1 -1]", null, "[1 1 0]"], "change_in_formation_energy_meV": [20, 0, -120], "mean_distance_from_Ge_to_its_5_nearest_Si_Å": [2.45, 2.453, 2.447]}, "barrier_eV": [0.452, 0.434, 0.448]}}, "run_times": ["r²SCAN relaxation and search for lower states of the perfect supercell, in the DFT code (256 atoms): 158 s on 16 vCPUs (AMD EPYC).", "r²SCAN relaxation and search for lower states, in the DFT code (257 atoms): 140 s on 16 vCPUs (AMD EPYC).", "r²SCAN relaxations and searches for lower states under strain of the perfect supercell, in the DFT code, 6 runs (256 atoms): 170 to 340 s each on 16 vCPUs (AMD EPYC).", "r²SCAN relaxations and searches for lower states under strain, in the DFT code (257 atoms): 858 s on 16 vCPUs (AMD EPYC).", "r²SCAN saddle search and search for lower states, in the DFT code (257 atoms): 745 s on 16 vCPUs (AMD EPYC).", "r²SCAN saddle searches and searches for lower states under strain, in the DFT code (257 atoms): 1,806 s on 16 vCPUs (AMD EPYC).", "HSE06 relaxation and search for lower states of the perfect supercell, in the DFT code (256 atoms): 30 s on one H200.", "HSE06 relaxation and search for lower states, in the DFT code (257 atoms): 44 s on one H200.", "HSE06 saddle search and search for lower states, in the DFT code (257 atoms): 54 s on one H200.", "PBEsol relaxation and search for lower states of the perfect supercell, in the DFT code (256 atoms): 60 s on 16 vCPUs (AMD EPYC).", "PBEsol relaxation and search for lower states, in the DFT code (257 atoms): 79 s on 16 vCPUs (AMD EPYC).", "PBEsol saddle search and search for lower states, in the DFT code (257 atoms): 169 s on 16 vCPUs (AMD EPYC)."]}